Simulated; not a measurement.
{"formula": "K3NaTc2O8", "space_group": "C2/m", "property": "magnetic ground state among collinear orders", "method": {"name": "r²SCAN", "program": "dft", "known_error": "On insulators without a U in our tests, it told rightly whether a magnet has a net moment or is an antiferromagnet in 124 of 135, missed measured ordered moments by 0.4 μB on average, and gave an order to 9 of 22 that really have none. Its competing phases and elements may have used any of our builds. Put on one zero, their energies agreed within 0.13 meV per atom in nine of ten, but about one magnetic run in fifty ended in another state."}, "notes": ["The moments are spins alone, and a site's is that within a sphere whose radius is about 0.4 of its atom's shortest bond. That holds only a third to three quarters of a 4d or 5d ion's spin.", "A label such as O2 counts that element's sites, in the structure's order."], "caution": "Some of these results are doubtful; see the notes after them.", "values": {"magnetic_order": "antiferromagnetic", "kind_of_order_is_decided_in_this_method": false, "net_moment_μB_per_formula_unit": 0.0, "site_moments_μB": {"Tc": [0.41, -0.41], "O2": [0.04, -0.04], "O3": [0.06, -0.06], "O1": [0.09, -0.09]}, "list_of_orders": [{"order": "the ground state's order (spins opposed in none of the Tc–Tc pairs at 4.67 Å, none at 4.70 Å and all at 5.60 Å)", "energy_meV_per_magnetic_atom": -0.5}, {"order": "parallel spins", "energy_meV_per_magnetic_atom": 0}, {"order": "spins opposed in all of the Tc–Tc pairs at 4.67 Å, all at 4.70 Å and all at 5.60 Å", "energy_meV_per_magnetic_atom": 0.4}, {"order": "spins opposed in all of the Tc–Tc pairs at 4.67 Å, none at 4.70 Å and 2/3 at 5.60 Å", "energy_meV_per_magnetic_atom": 0.5}]}, "structure": {"cell": {"a": 10.298, "b": 5.955, "c": 7.616, "beta": 90.1}, "sites": [["K", "2a", 0, 0, 0], ["K", "4i", 0.3331, 0, 0.3519], ["Na", "2c", 0, 0, 0.5], ["Tc", "4i", 0.3341, 0, 0.7902], ["O", "4i", 0.1753, 0, 0.698], ["O", "4i", 0.319, 0, 0.0184], ["O", "8j", 0.0838, 0.2656, 0.3001]], "relaxed_in": "r²SCAN", "starting_structure": "a calculated one from the Alexandria database"}, "ground_state": {"method": "r²SCAN", "program": "dft", "energy_above_hull_meV_per_atom": 12}, "notes_on_the_results": {"notes": ["By their coarse meshes of k-points, the list's energies can be several meV off.", "The crystal's relaxation began in space group P-3m1 with 14 atoms in the primitive cell, and didn't keep that symmetry.", "The magnetic order is undecided, since the lowest states are too close to rank with confidence. One of them has a net moment of 2.0 μB per formula unit, and the values are for another. Spins are parallel out to 4.70 Å, and opposed in all of the Tc–Tc pairs at 5.60 Å and in none at 5.95 Å. The spins form (001) layers 3.2 to 4.4 Å apart, two up and two down.", "This is the lowest state found from 17 collinear starts. The list's distances and energies, per Tc, are from rougher runs with fewer k-points, on one structure close to the final one. With the two compared states relaxed and with the full k-points, this state lies 0.5 meV per Tc below parallel spins. The list leaves out further states, from +0.9 up.", "The starting structure's symmetry leaves electrons in a partly filled degenerate level, so strains that split it were tried too, and led to this state. Parallel spins weren't found with the same distortion, so the small difference between the two may hold more than a coupling of the spins.", "Without a U, the gap in r²SCAN of a compound with moments on an open d shell can be several times too narrow."]}}